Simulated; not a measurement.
{"formula": "K2Mn(SO4)2·2H2O", "space_group": "P-1", "property": "relaxed structure and ground state", "method": {"name": "PBE0", "program": "dft", "in_general": "The crystal is relaxed with density functional theory in a plane-wave PAW code, using PBE0, a hybrid functional with a quarter of exact exchange, with spin. DFT starts from a learned potential's guess (PET-MAD or PET-OMat) where that lies near the starting structure, and from the starting structure too where the guess goes far. A few collinear magnetic orders are tried wherever a moment survives, and the relaxation keeps the starting symmetry unless such an order lowers it. All this is at 0 K, for perfectly ordered crystals, without zero-point energy, spin–orbit coupling, a Hubbard U or long-range dispersion forces. Here r²SCAN relaxes each crystal first and searches its magnetic orders. PBE0 then relaxes it again on a coarser k-mesh, and its energy is corrected to the usual mesh by the change that r²SCAN shows between the two. In HSE06, where we tested it, that leaves an error of about 2 meV per atom in an insulator, and up to 20 in a metal. Where both functionals give a crystal no moments and a gap of over 0.15 eV, and r²SCAN shows that the coarser mesh displaces its structure, that is corrected in the same way."}, "structure": {"cell": {"a": 6.604, "b": 7.479, "c": 10.748, "alpha": 72.67, "beta": 73.81, "gamma": 68.96}, "sites": [["K", "2i", 0.2049, 0.2491, 0.1014], ["K", "2i", 0.2684, 0.7359, 0.4291], ["Mn", "2i", 0.2465, 0.0319, 0.7498], ["H", "2i", 0.1604, 0.4268, 0.7135], ["H", "2i", 0.2666, 0.6634, 0.8635], ["H", "2i", 0.3779, 0.6778, 0.712], ["H", "2i", 0.3596, 0.3305, 0.7923], ["S", "2i", 0.261, 0.779, 0.0741], ["S", "2i", 0.2632, 0.2281, 0.4139], ["O", "2i", 0.0679, 0.3609, 0.3601], ["O", "2i", 0.1105, 0.8763, 0.1824], ["O", "2i", 0.1594, 0.6584, 0.0411], ["O", "2i", 0.1898, 0.114, 0.5474], ["O", "2i", 0.2432, 0.7313, 0.7736], ["O", "2i", 0.2884, 0.3136, 0.7297], ["O", "2i", 0.3063, 0.9342, 0.9557], ["O", "2i", 0.392, 0.0872, 0.3261], ["O", "2i", 0.4047, 0.3367, 0.4215], ["O", "2i", 0.4705, 0.6588, 0.1175]], "relaxed_in": "PBE0", "starting_structure": "a measured one from the Crystallography Open Database", "before_relaxation": {"space_group": "P-1", "cell": {"a": 6.574, "b": 7.332, "c": 10.7, "alpha": 72.89, "beta": 73.91, "gamma": 69.77}, "sites": [["K", "2i", 0.2094, 0.2512, 0.0997], ["K", "2i", 0.265, 0.734, 0.4267], ["Mn", "2i", 0.2475, 0.0274, 0.7495], ["H", "2i", 0.181, 0.409, 0.7205], ["H", "2i", 0.271, 0.668, 0.841], ["H", "2i", 0.335, 0.685, 0.718], ["H", "2i", 0.337, 0.327, 0.7836], ["S", "2i", 0.254, 0.7761, 0.0755], ["S", "2i", 0.2665, 0.2269, 0.4162], ["O", "2i", 0.0743, 0.3671, 0.363], ["O", "2i", 0.1087, 0.8808, 0.1824], ["O", "2i", 0.1417, 0.6583, 0.0441], ["O", "2i", 0.1894, 0.1053, 0.5476], ["O", "2i", 0.238, 0.7229, 0.7717], ["O", "2i", 0.2877, 0.3141, 0.7306], ["O", "2i", 0.3091, 0.9291, 0.9554], ["O", "2i", 0.3931, 0.089, 0.3244], ["O", "2i", 0.412, 0.3316, 0.4296], ["O", "2i", 0.4595, 0.6484, 0.1208]]}}, "values": {"volume_Å3_per_atom": 12.21, "density_g_per_cm3": 2.59, "formation_energy_eV_per_atom": -1.614, "band_gap_eV": 6.64, "least_direct_gap_eV": 6.8, "magnetic_order": "antiferromagnetic", "net_spin_moment_μB_per_formula_unit": 0.0, "largest_atomic_spin_moment_μB": 4.3}, "measured": ["Measured at an unlisted temperature: a = 6.574 Å, b = 7.332 Å, c = 10.700 Å, α = 72.89°, β = 73.91° and γ = 69.77° (Zeitschrift für Kristallographie 217, 242, 2002; COD 8103745). The relaxed volume is 2.3% larger. In the measured cell, the relaxed fractional coordinates put every atom but H within 0.12 Å of its measured place, and every H within 0.27 Å. A measured place of H is often rough, above all where it was found with X-rays, which hardly see H and put it too near the atom that it is bonded to."], "notes_on_the_results": {"notes": ["Relaxed K₂Mn(SO₄)₂·2H₂O: space group P-1, 38 atoms in the primitive cell, 12.21 Å³ per atom, 2.59 g/cm³", "Neighbours: K1 has 9 O at 2.77 to 2.99 Å. K2 has 8 O (7 at 2.79 to 2.90 and 1 at 3.26 Å) [1 more O at 3.38 Å]. Mn has 6 O at 2.16 to 2.23 Å [MnO₆ octahedron, angles 84 to 96°]. H1 and H2 have 1 O at 0.97 Å, and face 1 O at 1.84 to 1.90 Å (O–H···O 145 to 166°). H3 and H4 have 1 O at 0.98 Å, and face 1 O at 1.71 to 1.72 Å (O–H···O 161 to 169°). S1 and S2 have 4 O at 1.46 to 1.49 Å. O1, O3 and O9 have 1 S at 1.46 to 1.47 Å and 2 K at 2.81 to 2.97 Å. O2, O7 and O8 have 1 S at 1.49 Å, 1 Mn at 2.18 to 2.23 Å (S–O–Mn 133 to 136°) and 2 K at 2.77 to 2.99 Å. O4 has 1 S at 1.48 Å, 1 Mn at 2.18 Å (S–O–Mn 141°) and 2 K at 2.79 and 3.26 Å. O5 and O6 have 2 H at 0.97 to 0.98 Å (107 to 110° apart), 1 Mn at 2.16 to 2.19 Å and 1 K at 2.86 to 2.90 Å. O10 has 1 S at 1.47 Å and 1 K at 2.81 Å. The shortest K–S distance is 3.40 Å, K–Mn 3.94 Å and K–K 3.97 Å.", "DFT ends in this structure both from the starting structure and from a learned potential's guess. Those two relaxations were in r²SCAN, from whose result PBE0 went on.", "Formation energy: −1.614 eV per atom, from bcc K (space group Im-3m), antiferromagnetic δ-Mn (space group Im-3m, not its usual form), H₂ molecules, orthorhombic S₈ (space group Fddd) and O₂ molecules.", "Magnetism: antiferromagnetic, with no net moment. Spins are opposed in all of the Mn–Mn pairs at 5.44 Å and in all at 5.53 Å. The spins form alternating (001) layers, 5.0 Å apart. The moments within atomic spheres, whose radii are about 0.4 of each atom's shortest bond and so grow with it, are Mn ±4.30 μB. r²SCAN searched the magnetic orders from 16 collinear starts, and its best with opposed spins was then relaxed in PBE0, as were parallel spins. In PBE0 it lies 1.7 meV per Mn below them. In r²SCAN itself, the best order with opposed spins lies 3.3 meV per Mn below parallel spins.", "r²SCAN had relaxed the crystal to 11.82 Å³ per atom.", "Band gap (PBE0): 6.64 eV, indirect, from the zone-boundary point k = (0.5, 0.5, 0) to Γ. The least direct gap is 6.80 eV, at Γ. On this structure r²SCAN's gap is 4.05 eV, and direct, at the zone-boundary point k = (0.5, 0.5, 0). Here k is in the reciprocal axes of the conventional cell."]}, "run_times": {"this_calculation": ["The learned potential PET-OMat, first guess at the structure, which DFT may not use (38 atoms): 15 s on 4 vCPUs (Intel Xeon).", "r²SCAN single point, 30 runs (spin-polarised): from 6 s (38 atoms, 18 k-points, light settings) to 49 s (38 atoms, 90 k-points) on 16 vCPUs, summing to 8.2 min.", "r²SCAN relaxation, 2 runs (38 atoms, 18 k-points, spin-polarised, 7 steps): 20 to 22 s each on 16 vCPUs (AMD EPYC).", "PBE0 single point, 2 runs (38 atoms, 12 k-points, spin-polarised): 89 s to 2.1 min each on 16 vCPUs.", "PBEsol+U single point, 2 runs (38 atoms, 8 k-points, spin-polarised): 30 to 38 s each on 4 vCPUs (Intel Xeon).", "PBE0 single point, 2 runs (38 atoms, 12 k-points, spin-polarised): 5.5 to 6.1 min each on 16 vCPUs.", "PBE0 relaxation, 2 runs (38 atoms, 12 k-points, spin-polarised, 8 steps): 2.6 to 2.8 min each on 16 vCPUs (AMD EPYC).", "r²SCAN single point with band energies, 3 runs (38 atoms, 90 k-points, spin-polarised): from 70 s (bands at 66 k-points) to 90 s (bands at 15 k-points) on 16 vCPUs, summing to 4.2 min.", "PBE0 single point with band energies (38 atoms, 18 k-points, bands at 2 k-points, spin-polarised): 2.4 min on 16 vCPUs (AMD EPYC).", "Together these used 9.7 vCPU-hours."]}}